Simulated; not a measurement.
{"formula": "MgZn7Se8", "space_group": "F-43m", "property": "a dopant's or impurity's charge states, levels and formation energy", "of": {"defect": "Ba on Zn's site", "site": ["Zn", "4b", 0.5, 0.5, 0.5]}, "series": ["Guests on Zn's site in MgZn7Se8 (F-43m)", "Ba on Zn's site in different crystals"], "results": {"r²SCAN": {"method": {"name": "r²SCAN supercell at one k-point, searched from several starting structures in PBEsol, corrected for its size, and set against HSE06's band edges, with the energies of the states that are stable or nearly so from a larger supercell of 128 atoms", "program": "VASP 6.6.1 for the supercells and the alignment of the band edges, and our DFT code for the host's permittivities, gap in HSE06 and competing phases, with our own scripts for the search, the relaxations and the size correction", "known_error": "As it's run here, against 16 measured levels of s and p elements on a site (12 in Si or Ge), this method was 0.09 eV off on average, or 7% of the gap (34% at worst), where guessing mid-gap is 31% off. That passed our mark. It gave no value for 2 more. The tests of the method as it's run here weren't blind: the calculation, and our rules for which values count, were refined after results on those cases had been seen, though nothing was fitted to them. Localised holes have come out as much as 0.8 eV too deep, which for Zn in Ga₂O₃ was 108% of the measured depth. Formation energies were checked only for 8 interstitial 3d metals in Si, and were 0.43 eV (16%) from measured ones on average, and mostly too low.", "formation_energies": "They are VASP's, all raised by 0.04 eV, which is our DFT code's difference from it on single points at a charge of 0, each with its own elements. That is because VASP's PAW files here are lighter."}, "values": {"host_band_gap_in_HSE06_eV": 2.5, "stable_charges": [1, 0], "transition_levels": [{"charges": "+1/0", "rests_on": "the carrier's orbital in the distorted cell without it, which avoids self-interaction", "above_valence_band_eV": 0.28, "below_conduction_band_eV": 2.21}], "formation_energy_with_fermi_level_at_valence_band_top_eV": {"+2": 2.33, "+1": 1.84, "0": 2.12}, "formation_energy_with_fermi_level_in_mid_gap_eV": 2.12, "growth_for_these_energies": {"favours_the_defect": "most", "chemical_potentials_from_elements_at_0_K_eV": {"Ba": -3.07, "Zn": 0.0}, "in_equilibrium_with": ["the phases into which the crystal would decompose, in its place", "solid ZnSe from the Materials Project", "solid Ba₂ZnSe₃ from the Materials Project"]}, "unpaired_electrons": {"+1": 1, "0": 0}}, "bader_charges": {"method": "Bader's partition of r²SCAN's density in our DFT code, on VASP's structures and spins, in units of e. They are usually much smaller than formal charges.", "by_the_cell's_charge": {"0": {"guest": 1.41, "atom_that_it_replaces": 0.84, "nearest_neighbours": [{"element": "Se", "count": 4, "mean_charge": -0.96, "in_the_perfect_crystal": -0.84}]}}}, "second_code": {"method": "Our DFT code repeated the stable states in r²SCAN as single points on VASP's structures and spins, with its own PAW files and its own energies of the elements. It then searched each for a lower electronic state, with the spin free and the atoms held. The structures, the band edges, any change in a larger supercell and any hydrogen-like estimate are taken from the first calculation, so those aren't checked. For a localised carrier only the closed shell at its structure was repeated, since its energy is taken from that.", "levels_above_valence_band": {"(+1/0)": {"VASP_eV": 0.28, "dft_eV": 0.28, "difference_as_percent_of_the_gap": -0.2}}, "formation_energy_from_the_elements_in_mid_gap": {"VASP_eV": -0.99, "dft_eV": -0.95, "difference_as_percent": 4.3}, "search_by_charge": {"0": "It found no state more than 0.05 eV lower."}}}, "HSE06": {"method": {"name": "HSE06 supercell at one k-point, with the atoms relaxed from where r²SCAN left them after a search in PBEsol, and corrected for its size, with r²SCAN's changes of energy in a larger supercell of 128 atoms", "program": "Our DFT code, after the semilocal runs in VASP 6.6.1, with our own scripts for the search, the relaxations and the size correction", "known_error": "As it's run here, against 18 measured levels of s and p elements on a site (13 in Si or Ge), this method was 0.08 eV off on average, or 9% of the gap (36% at worst), and mostly too high, where guessing mid-gap is 32% off. That passed our mark. The tests of the method as it's run here weren't blind: the calculation, and our rules for which values count, were refined after results on those cases had been seen, though nothing was fitted to them. It usually binds a localised hole less deeply than the study in r²SCAN does."}, "values": {"host_band_gap_eV": 2.5, "stable_charges": null, "transition_levels": [{"charges": "+1/0", "above_valence_band_eV": null, "below_conduction_band_eV": null}]}}, "DD-RSH-CAM": {"method": {"name": "DD-RSH-CAM supercell at one k-point, with the atoms relaxed from where r²SCAN left them after a search in PBEsol, and corrected for its size, with r²SCAN's changes of energy in a larger supercell of 128 atoms", "program": "Our DFT code, after the semilocal runs in VASP 6.6.1, with our own scripts for the search, the relaxations and the size correction", "known_error": "As it's run here, against 16 measured levels of s and p elements on a site (13 in Si or Ge), this method was 0.10 eV off on average, or 10% of the gap (42% at worst), and mostly too high, where guessing mid-gap is 31% off. That passed our mark. It gave no value for 2 more. The tests of the method as it's run here weren't blind: the calculation, and our rules for which values count, were refined after results on those cases had been seen, though nothing was fitted to them. Localised holes have come out over 1 eV too deep, which for Li in MgO is over 150% of the measured depth."}, "values": {"host_band_gap_eV": 3.2, "stable_charges": [2, 1, 0], "transition_levels": [{"charges": "+2/+1", "above_valence_band_eV": 0.1, "below_conduction_band_eV": 3.1}, {"charges": "+1/0", "above_valence_band_eV": 0.4}]}}}, "formation_energy_from_the_elements_in_mid_gap": {"about": "The guest comes from its element at 0 K, and any atom that it replaces returns to its own, so no compound limits their chemical potentials. The Fermi level is in the middle of HSE06's gap, and each method has its own lowest charge there. The elements have r²SCAN's structures and magnetic orders in each method, but for weak moments and moves worth under 0.05 eV, and any change that r²SCAN found in a larger supercell is added in each. Unless it's noted otherwise, the r²SCAN and rev-vdW-DF2 values are VASP's, shifted by our DFT code's difference from it on single points in r²SCAN. The HSE06 value comes from the same code and supercells as its levels, with no dispersion forces. The rev-vdW-DF2 value comes from single points in VASP on r²SCAN's structures and spins, at each charge within 0.5 eV of the lowest in r²SCAN. HSE06's and rev-vdW-DF2's formation energies haven't been checked against measurements.", "r²SCAN": {"program": "VASP, shifted towards our DFT code", "charge": 0, "energy_eV": -0.95}, "HSE06": {"program": "our DFT code", "charge": 0, "energy_eV": -0.65, "by_charge_with_fermi_level_at_valence_band_top_eV": {"0": -0.65}}, "rev-vdW-DF2": {"program": "VASP, shifted towards our DFT code", "charge": 0, "energy_eV": -0.73}, "agreement": {"on_the_sign": "they agree", "spread_eV": 0.3, "spread_as_percent_of_the_mean_size": 39}}, "explaining_quantities": {"about": "These are for the first supercell, and the charges that came out stable, except those whose energy is only an estimate. Each functional relaxes from the last one's structure, and stops once it's predicted to gain under 8 meV more (16 in r²SCAN, after its first step), so distances may be a few hundredths of an Å off its own minimum, or still the last one's. One k-point can split bonds that should be equal, by as much as 6% for a soft centre in a narrow gap, and so a splitting of that size doesn't show a real distortion. A guest's move off its site may be false too. Orbitals are Kohn–Sham ones at the supercell's one k-point, which misses the band edges, and count from that functional's own valence-band top with no correction for the cell's charge, so they aren't transition levels. The nearest atoms needn't all be bonded.", "host_band_edges_on_r²SCAN's_structure_with_the_mean_potentials_aligned": {"r²SCAN": {"valence_band_top_eV": 0.0, "conduction_band_bottom_eV": 1.95}, "HSE06": {"valence_band_top_eV": -0.34, "conduction_band_bottom_eV": 2.16}}, "host_static_permittivity_in_r²SCAN_principal_values": [9.2, 9.2, 9.2], "r²SCAN": {"moments_and_shares": "within VASP's atomic spheres", "nearest_atoms_of_the_replaced_atom_Å": {"Se": [2.47, 2.47, 2.47, 2.47]}, "by_charge": {"+1": {"nearest_atoms_Å": {"Se": [2.93, 2.95, 3.08, 3.15], "Zn": [3.63, 3.64]}, "guest_off_its_site_Å": 0.83, "largest_move_of_a_host_atom_Å": 0.83, "percent_of_the_trapped_carrier_on_the_guest": 5}, "0": {"nearest_atoms_Å": {"Se": [2.96, 2.96, 2.96, 3.19], "Zn": [3.63, 3.63, 3.63]}, "guest_off_its_site_Å": 0.75, "largest_move_of_a_host_atom_Å": 0.65, "the_cell's_moment_μB": 0, "highest_filled_orbital": {"eV": 0.04, "percent_on_the_guest": 3}, "lowest_empty_orbital": {"eV": 2.83, "percent_on_the_guest": 0}}}}, "HSE06": {"moments_and_shares": "Hirshfeld's and Voronoi's, in our DFT code", "nearest_atoms_of_the_replaced_atom_Å": {"Se": [2.47, 2.47, 2.47, 2.47]}, "by_charge": {"+1": {"is_settled": false, "nearest_atoms_Å": {"Se": [2.95, 2.95, 3.06, 3.12], "Zn": [3.66, 3.66]}, "guest_off_its_site_Å": 0.82, "largest_move_of_a_host_atom_Å": 0.84, "the_cell's_moment_μB": 1, "moment_on_the_guest_μB": 0.06, "highest_filled_orbital": {"eV": -0.1, "percent_on_the_guest": 2}, "lowest_empty_orbital": {"eV": 0.54, "percent_on_the_guest": 6}}, "0": {"is_settled": false, "nearest_atoms_Å": {"Se": [2.95, 2.95, 2.96, 3.15], "Zn": [3.65, 3.66, 3.66]}, "guest_off_its_site_Å": 0.71, "largest_move_of_a_host_atom_Å": 0.64, "the_cell's_moment_μB": 0, "highest_filled_orbital": {"eV": 0.01, "percent_on_the_guest": 4}, "lowest_empty_orbital": {"eV": 3.39, "percent_on_the_guest": 1}}}}, "DD-RSH-CAM": {"moments_and_shares": "Hirshfeld's and Voronoi's, in our DFT code", "nearest_atoms_of_the_replaced_atom_Å": {"Se": [2.47, 2.47, 2.47, 2.47]}, "by_charge": {"+2": {"nearest_atoms_Å": {"Se": [2.95, 2.97, 3.02, 3.33, 3.33, 3.34, 3.64], "Zn": [3.37, 3.39, 3.39]}, "guest_off_its_site_Å": 1.56, "largest_move_of_a_host_atom_Å": 1.24, "the_cell's_moment_μB": 0, "highest_filled_orbital": {"eV": -0.16, "percent_on_the_guest": 2}, "lowest_empty_orbital": {"eV": 3.26, "percent_on_the_guest": 1}}, "+1": {"nearest_atoms_Å": {"Se": [2.94, 2.95, 3.03, 3.08], "Zn": [3.65, 3.66]}, "guest_off_its_site_Å": 0.86, "largest_move_of_a_host_atom_Å": 0.86, "the_cell's_moment_μB": 1, "moment_on_the_guest_μB": 0.06, "highest_filled_orbital": {"eV": -0.08, "percent_on_the_guest": 2}, "lowest_empty_orbital": {"eV": 1.07, "percent_on_the_guest": 6}}, "0": {"nearest_atoms_Å": {"Se": [2.94, 2.94, 2.95, 3.15], "Zn": [3.64, 3.65, 3.65]}, "guest_off_its_site_Å": 0.74, "largest_move_of_a_host_atom_Å": 0.63, "the_cell's_moment_μB": 0, "highest_filled_orbital": {"eV": 0.05, "percent_on_the_guest": 5}, "lowest_empty_orbital": {"eV": 4.07, "percent_on_the_guest": 1}}}}}, "structure": {"host": {"relaxed_in": "r²SCAN", "relaxed_by": "our DFT code", "cell": {"a": 11.404}, "sites": [["Mg", "4a", 0, 0, 0], ["Zn", "4b", 0.5, 0.5, 0.5], ["Zn", "24g", 0.0001, 0.25, 0.25], ["Se", "16e", 0.128, 0.128, 0.128], ["Se", "16e", 0.6251, 0.6251, 0.6251]], "starting_structure": "an ordered model of a disordered alloy, made by putting other elements into a structure from the Materials Project or the Crystallography Open Database and relaxing it with the learned potential PET-OMat"}, "defect_in_r²SCAN": {"supercell_vectors_Å": [[0.0, 11.404, 0.0], [-11.404, 0.0, 0.0], [0.0, 0.0, 11.404]], "the_16_nearest_atoms_from_the_guest_by_charge_Å": {"+1": [["Se", 0.96, -2.08, -1.82], ["Se", 0.97, 1.83, 2.09], ["Se", -2.36, 1.4, -1.39], ["Se", -2.24, -1.56, 1.57], ["Zn", 2.16, -0.18, -2.91], ["Zn", 2.17, 2.92, 0.18], ["Se", 3.34, 1.29, -1.29], ["Zn", 2.13, -3.16, 0.1], ["Zn", 2.14, -0.09, 3.17], ["Se", 3.33, -1.54, 1.55], ["Zn", -0.87, 2.75, -2.75], ["Zn", -0.84, -2.96, 2.97], ["Se", 0.64, 1.32, -4.09], ["Se", 0.64, 4.1, -1.31], ["Zn", -0.97, -3.14, -2.88], ["Zn", -0.97, 2.89, 3.15]], "0": [["Se", 1.33, -2.28, -1.34], ["Se", 1.33, 1.35, 2.28], ["Se", -2.28, 1.34, -1.33], ["Se", -1.85, -1.83, 1.84], ["Zn", 2.53, -0.52, -2.54], ["Zn", 2.53, 2.55, 0.53], ["Zn", -0.53, 2.55, -2.54], ["Se", 3.74, 1.01, -1.0], ["Se", 1.0, 1.01, -3.75], ["Se", 1.0, 3.76, -1.0], ["Zn", 2.5, -3.4, 0.46], ["Zn", 2.5, -0.45, 3.41], ["Zn", -0.47, -3.4, -2.51], ["Zn", -3.41, -0.45, -2.5], ["Zn", -0.47, 2.52, 3.41], ["Zn", -3.41, 2.52, 0.46]]}}}, "notes": {"on all the methods": ["Charges from +2 to −2 were calculated, in a supercell of 64 atoms whose images lie 11.4 Å apart. There, at one mean-value k-point, away from Γ, VASP relaxed 53 defect structures with PBEsol, and then, with r²SCAN, the best at each charge that the defect held. A relaxation stops, often at its first step in the second functional, once it is predicted to gain under 4 meV more in the first or 8 meV in the second (16 after its first step), and that gain is counted. One that runs out of steps may have up to 50 meV left. The size correction (after Kumagai and Oba) uses a static permittivity of 9.2. Of the structures in PBEsol, 16 began from random distortions on the reported site, at charges of +2 and 0, and twelve of these came to no usable end. Where PBEsol left other forms near the best there, the lowest few were relaxed in r²SCAN too. Last, one in PBEsol began from the best structure of a nearby charge. That stage found no clearly lower state that is counted. Since the first supercell's size can decide between close structures, two more of them, at a charge of 0, were relaxed in r²SCAN in a larger one too. No clearly lower state came of that. Each of two sites of Zn had its own search through the charges. The numbers here are for the site Zn1, on which the defect costs least in r²SCAN, to within 0.1 eV, in mid-gap.", "The levels on the other site are only for information, and are from r²SCAN's energies in the first supercell, counted from HSE06's valence-band top. On Zn2 it costs 0.15 eV more in mid-gap, and has (+1/0) at 0.29 eV.", "An electron that might trap itself beside it wasn't sought.", "Only the nearest neighbours are listed, so longer bonds may be left out.", "An element's sites are numbered in the order in which the structure lists them.", "Every value leaves out spin–orbit coupling, which in r²SCAN narrows the host's gap by 0.12 eV (6%).", "The host was relaxed with its symmetry kept. On a coarser k-mesh that both codes took, VASP's gap with the supercell's PAW files differs from our DFT code's in HSE06 by −0.019 eV (−0.7%), and in DD-RSH-CAM by −0.023 eV (−0.7%).", "DD-RSH-CAM's share of exact exchange comes from the electronic permittivity in r²SCAN, and wasn't made self-consistent. Fitted to the screening in the random-phase approximation on r²SCAN's bands, its inverse range is 1.22 Å⁻¹.", "The search can still miss a lower structure. In 91 settled defects of a random sample, twelve further random starting structures at each charge that they held lowered the least energy at some Fermi level by over 0.1 eV in 11, in r²SCAN's first supercell. The median of those falls was 0.4 eV (17% of the gap), and the largest 1.9 eV. Counting unstable charges too, 27 of 424 states fell by over 0.1 eV. This record's values include no such further random structures.", "To scale any error here, 0.1 eV is 4% of this crystal's gap in HSE06. The tests and other runs of ours that the methods' notes cite mostly used earlier builds of the programs."], "on r²SCAN": ["Aligned by the mean electrostatic potential, HSE06's valence-band top lies 0.34 eV below r²SCAN's, and its conduction-band bottom 0.20 eV above r²SCAN's, whose gap is 1.95 eV with the supercell's settings. Unless it is said below, a deep level stays put while those edges move, so its depth changes by that edge's shift.", "With r²SCAN, VASP also relaxed the states that are stable or nearly so in a larger supercell, of 128 atoms whose images lie 16.1 Å apart, and corrected them likewise. That changed their energies by +0.05 eV at +1 with the hole trapped and +0.04 eV at 0. The results include those changes, while the structures and the relaxation that follows a capture are the first cell's. Any other charge takes the change of the nearest one that was repeated without a trapped carrier. Counting from the valence-band top, the first cell alone gave (+1/0) at 0.29 eV.", "At the level (+1/0) the hole is localised on and around one Se (one with 1 Ba and 3 Zn neighbours). Its energy is taken from the orbital that it empties, in the distorted cell with that orbital filled, since r²SCAN would spread it out, and moves with the valence-band top from r²SCAN to HSE06.", "At a charge of 0, it has 4 Se at 2.96 to 3.19 Å, where Zn had 4 Se at 2.47 Å, and lies 0.8 Å off the site. At a charge of +1 the defect has the localised hole. 25% of its orbital is on one Se, with 45% in all on three more Se, up to 7.2 Å away. The first Se's 3 bonds to Zn, of 2.43 Å, lengthen by between 0.03 and 0.08 Å, and its bond to Ba, of 2.96 Å, shortens by 0.02 Å. The Se moves 0.22 Å relative to those neighbours.", "At a charge of +2 it or the atoms near it can rearrange, but the best such structure that was found misses being stable by 0.49 eV where it comes nearest: it has 6 Se at 2.99 to 3.36 Å and 3 Zn at 3.35 to 3.41 Å, where Zn had 4 Se at 2.47 Å, and lies 1.6 Å off the site, and 2 Se atoms have moved 1.1 to 1.3 Å off their sites, and two Se have formed a bond of 2.42 Å.", "These energies put the crystal 8 meV per atom above its competing phases of other formulas, which is within the functional's error, so it is taken as level with them, which narrows the chemical potentials' range or fixes them.", "The following capture's numbers are only for information, and aren't settled, since the carrier is loosely trapped, and in an earlier test in GaN such a one's emission came out 0.8 eV too low, or 23% of its gap. At a charge of +1 the defect can capture an electron from the conduction-band bottom, which frees 2.21 eV. The atoms then move, by 8.9 amu^½ Å in mass-weighted distance, and give 0.32 eV to phonons, so the emission peaks at 1.89 eV. Of that relaxation, 0.07 eV is the correction for the cell's size, mostly for the ions' polarisation beyond it. The motion and its forces are only those within the cell. By the forces that set off that motion, the phonons' mean energy is 16 meV, and so the Huang–Rhys factor is 20. That makes the band 0.17 eV wide at half its height in the cold, and 0.31 eV at 300 K. The two states' parabolas cross 2.8 eV up, which is the classical barrier to capture without light. Any error in HSE06's gap passes into these energies.", "The supercell's shape and volume were held, and the strain around this Ba reaches its images, so the formation energies may be too high or too low.", "At a charge of +1 the hole is no deeper than so loose a carrier can come out too deep, so it may not be localised at all. In GaN, two holes that spread as far over their neighbours as this one still came out about 0.2 eV too deep, or 6% of its gap, in the larger supercell. HSE06 often makes so wide a gap too narrow, by a few tenths of an eV or, in the widest, by over 2 eV, so levels may lie further from one edge or both than is given, and one just inside the true gap may be missed. The edges' error also passes into the formation energies of charged states, and of those with a shallow or localised carrier.", "The chemical potentials rest on energies at 0 K in r²SCAN, by our DFT code, of the elements, the host and any competing phases, each relaxed within its symmetry and searched for lower magnetic states in small cells. Those phases were picked from lists of known and predicted crystals by earlier calculations and learned potentials' estimates, so one may have been missed. Unmeasured cells that seem to be only the host with a little of the guest weren't counted.", "The formation energy depends only on the difference between the two chemical potentials, and other pairs may give the same."], "on HSE06": ["Our DFT code then relaxed the perfect cell and three of the defect's structures in HSE06, on the same lattice. The perfect cell's atoms hardly moved. The valence-band top and the gap of 2.50 eV are HSE06's by our DFT code for the crystal's own cell, whose atoms were relaxed likewise, but on a k-mesh and with its symmetry kept. That hardly changed the gap.", "A carrier is widely spread in the hybrid. In so small a cell such a hole's exchange with itself and the size correction tend to make its level too deep, and it may really be shallow. The levels beside a charge of +1 aren't settled.", "At each structure's end our DFT code searched for a lower electronic state, with the net spin free. The atoms were held in that search, so it can miss a state that is lower only once they have moved. For the states that count it found none more than 0.03 eV lower.", "With r²SCAN, VASP also relaxed the states that are stable or nearly so in a larger supercell, of 128 atoms whose images lie 16.1 Å apart, and corrected them likewise. That changed their energies by +0.05 eV at +1 and +0.04 eV at 0. HSE06 wasn't run in that cell, and its energies at those charges are given the same changes. Any other charge takes the change of the nearest one that was repeated without a trapped carrier. Where its own hole is spread and not trapped, that state takes the change of the one without it.", "As the Fermi level rises through the gap, the defect's charge seems to go from +1 to 0. (+1/0) isn't settled, and came out 0.12 eV above the valence-band top and 2.37 eV below the conduction-band bottom. No negative state was found to be stable in the gap.", "Counting from the valence-band top, the study from r²SCAN's energies, in the same gap, has (+1/0) at 0.28 eV. That study's energy at a charge of +1 isn't plain r²SCAN's, whose self-interaction tends to spread a carrier. The trapped hole's energy is taken from its orbital, as calculated in the same structure without that carrier.", "At a charge of 0, it has 4 Se at 2.95 to 3.15 Å, where Zn had 4 Se at 2.47 Å, and lies 0.7 Å off the site. At a charge of +1, with one unpaired electron and 71% of the atoms' spin on four Se, it has 4 Se at 2.95 to 3.12 Å, where Zn had 4 Se at 2.47 Å, and lies 0.8 Å off the site, and 2 Se atoms have moved 0.8 Å away from the defect's site.", "At a charge of +2 it can rearrange, but the best such structure that was found misses being stable by 0.19 eV where it comes nearest: it has 6 Se at 2.98 to 3.36 Å and 3 Zn at 3.38 Å, where Zn had 4 Se at 2.47 Å, and lies 1.5 Å off the site, and 2 Se atoms have moved 1.1 to 1.3 Å off their sites, and two Se have formed a bond of 2.41 Å.", "The defect's own relaxation in HSE06 gained 0.02 eV at +2, 0.01 eV at +1 and 0.02 eV at 0. At a charge of +1 a carrier has a wide orbital, which in so small a cell gains up to 0.09 eV too much by exchange with itself, so it may be bound that much less.", "HSE06 often makes so wide a gap too narrow, by a few tenths of an eV or, in the widest, by over 2 eV, so levels may lie further from one edge or both than is given, and one just inside the true gap may be missed."], "on DD-RSH-CAM": ["Our DFT code then relaxed the perfect cell and three of the defect's structures in DD-RSH-CAM, on the same lattice. The perfect cell's atoms moved by up to 0.01 Å, which gained 0.02 eV, and the defect's structures were given the same moves beforehand. The valence-band top and the gap of 3.20 eV are DD-RSH-CAM's by our DFT code for the crystal's own cell, whose atoms were relaxed likewise, but on a k-mesh and with its symmetry kept. That hardly changed the gap. DD-RSH-CAM's share of exact exchange falls from 100% at short range to 16% at long range, which is the inverse of the crystal's electronic permittivity, and is half way between at 0.4 Å.", "At each structure's end our DFT code searched for a lower electronic state, with the net spin free. The atoms were held in that search, so it can miss a state that is lower only once they have moved. For the states that count it found none more than 0.03 eV lower.", "With r²SCAN, VASP also relaxed the states that are stable or nearly so in a larger supercell, of 128 atoms whose images lie 16.1 Å apart, and corrected them likewise. That changed their energies by +0.05 eV at +1 and +0.04 eV at 0. DD-RSH-CAM wasn't run in that cell, and its energies at those charges are given the same changes. Any other charge takes the change of the nearest one that was repeated without a trapped carrier. Where its own hole is spread and not trapped, that state takes the change of the one without it.", "As the Fermi level rises through the gap, the defect's charge goes from +2 to +1, then 0. (+2/+1) lies 0.10 eV above the valence-band top and 3.10 eV below the conduction-band bottom. (+1/0) lies 0.40 eV above the valence-band top and 2.80 eV below the conduction-band bottom. No negative state was found to be stable in the gap.", "Counting from the valence-band top, the study from r²SCAN's energies, in HSE06's gap of 2.5 eV, has (+1/0) at 0.28 eV. That puts (+1/0) 2.21 eV below HSE06's conduction-band bottom. That study's energy at a charge of +1 isn't plain r²SCAN's, whose self-interaction tends to spread a carrier. The trapped hole's energy is taken from its orbital, as calculated in the same structure without that carrier.", "At a charge of 0, it has 4 Se at 2.94 to 3.15 Å, where Zn had 4 Se at 2.47 Å, and lies 0.7 Å off the site. At a charge of +1, with one unpaired electron and 77% of the atoms' spin on four Se, it has 4 Se at 2.94 to 3.08 Å, where Zn had 4 Se at 2.47 Å, and lies 0.9 Å off the site, and 2 Se atoms have moved 0.8 to 0.9 Å away from the defect's site. At a charge of +2, it has 6 Se at 2.95 to 3.34 Å and 3 Zn at 3.38 Å, where Zn had 4 Se at 2.47 Å, and lies 1.6 Å off the site, and 2 Se atoms have moved 1.1 to 1.2 Å off their sites, and two Se have formed a bond of 2.38 Å.", "The defect's own relaxation in DD-RSH-CAM gained 0.05 eV at +2, 0.03 eV at +1 and 0.03 eV at 0.", "At a charge of +1 the defect can capture an electron from the conduction-band bottom, which frees 2.80 eV. Of that relaxation, 0.06 eV is the correction for the cell's size, mostly for the ions' polarisation beyond it. The motion and its forces are only those within the cell. By the forces that set off that motion, the phonons' mean energy is 16 meV, and so the Huang–Rhys factor is 22. That makes the band 0.18 eV wide at half its height in the cold, and 0.33 eV at 300 K. The two states' parabolas cross 4.1 eV up, which is the classical barrier to capture without light. Any error in DD-RSH-CAM's gap passes into these energies. Stiff modes rule the phonons' mean energy, so the Huang–Rhys factor is a lower bound. This hybrid's light, as it's calculated here, wasn't checked against measurement.", "That near the valence-band top, and at so high a charge, (+2/+1) may not lie in the gap at all, given the error of the correction for the cell's size.", "This Ba has no valence electron left to give once the defect's charge is 0, so at +2 the further holes are on the host's atoms."]}, "run_times": ["HSE06 single point, with a search for lower states, in our DFT code (64 atoms): 235 s on 8 vCPUs (AMD EPYC).", "HSE06 relaxation, with a search for lower states, in our DFT code, 4 runs (64 atoms): 91 to 1,667 s each on 8 vCPUs (AMD EPYC, Intel Xeon).", "HSE06 band edges of the host in our DFT code (16 atoms): 20 s on 16 vCPUs (AMD EPYC).", "HSE06 relaxation of the host's own cell in our DFT code (16 atoms): 105 s on 8 vCPUs (Intel Xeon).", "HSE06 band edges of the host in our DFT code (16 atoms): 64 s on 8 vCPUs (AMD EPYC).", "DD-RSH-CAM single point, with a search for lower states, in our DFT code, 2 runs (64 atoms): 147 to 280 s each on 8 vCPUs (AMD EPYC).", "DD-RSH-CAM relaxation, with a search for lower states, in our DFT code, 4 runs (64 atoms): 210 to 2,558 s each on 8 vCPUs (AMD EPYC, Intel Xeon).", "DD-RSH-CAM band edges of the host in our DFT code (16 atoms): 48 s on 16 vCPUs (AMD EPYC).", "DD-RSH-CAM relaxation of the host's own cell in our DFT code (16 atoms): 224 s on 8 vCPUs (Intel Xeon).", "DD-RSH-CAM band edges of the host in our DFT code (16 atoms): 260 s on 8 vCPUs (Intel Xeon).", "HSE06 single point of a reference in our DFT code, 2 runs (1 to 2 atoms): 9 to 15 s each on 8 vCPUs (AMD EPYC).", "r²SCAN single point, with a search for lower states, in our DFT code, 3 runs (64 atoms): 50 to 60 s each on 8 vCPUs (AMD EPYC).", "r²SCAN single point of a reference in our DFT code, 2 runs (1 to 2 atoms): 4 s each on 8 vCPUs (AMD EPYC)."]}